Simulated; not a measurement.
{"formula": "Tl3Tm2YS6", "space_group": "C2/m", "property": "relaxed structure and formation energy", "method": {"name": "r²SCAN+rVV10", "program": "our DFT code"}, "notes": ["A learned potential took the relaxation's first steps, and DFT finished it. No distortion of lower symmetry was looked for, except any that an order of spins or orbitals brings, so the crystal may be unstable against one.", "The values with spin–orbit coupling rest on a further run, with no atom moved. All the others leave it out. In our tests on six compounds, our DFT code and VASP differed by 0.01 eV per atom on average in the coupling's effect on the formation energy.", "The hull is built from a list of measured and predicted phases of these elements, in the same method. Most of those were relaxed by a learned potential and then loosely by DFT, which in a few left the potential's cell as it was.", "A label such as Tl1 counts that element's sites, in the structure's order.", "Our list of phases has no other structure of this formula, so none was compared.", "Tm is calculated as trivalent, with its 4f electrons held in the core, so their moment and levels are left out. Its PAW file is pslibrary's, regenerated with an added f projector that was set by agreement with VASP.", "Holding 4f in the core leaves false steps in formation energy from one lanthanide to the next. The energy above the hull mostly cancels these steps. A frozen 4f shell overstates the lanthanides' contraction. In our r²SCAN tests against measured cells, insulators' volumes were typically 2% too large with Pr or Nd and 1 to 2% too small with Dy to Tm, against 0.5% too large with Y, La or Lu. Tm's empty 4f level may really lie below the conduction band, and narrow the gap.", "The gap in r²SCAN+rVV10 is typically 20 to 30% too narrow, by our tests.", "With spin–orbit coupling a gap in r²SCAN+rVV10 is usually too narrow, so it needn't be nearer the real one than the gap without.", "Its values with spin–orbit coupling are our DFT code's without it, plus the changes that VASP finds in r²SCAN, since our DFT code can't add it with our PAW files that hold 4f electrons in the core."], "structure": {"cell": {"a": 6.839, "b": 11.846, "c": 7.802, "beta": 106.99}, "sites": [["Tl", "2a", 0, 0, 0], ["Tl", "4g", 0, 0.334, 0], ["Tm", "4h", 0, 0.1667, 0.5], ["Y", "2d", 0, 0.5, 0.5], ["S", "4i", 0.2284, 0, 0.6973], ["S", "8j", 0.2349, 0.3312, 0.6982]], "relaxed_in": "r²SCAN+rVV10", "before_relaxation": {"source": "a calculated one from the Alexandria database", "space_group": "C2/m", "cell": {"a": 6.921, "b": 11.988, "c": 7.87, "beta": 107.05}, "sites": [["Tl", "2a", 0, 0, 0], ["Tl", "4g", 0, 0.334, 0], ["Tm", "4h", 0, 0.1667, 0.5], ["Y", "2d", 0, 0.5, 0.5], ["S", "4i", 0.228, 0, 0.6956], ["S", "8j", 0.2341, 0.3314, 0.6964]]}}, "values": {"formation_energy_eV_per_atom": -1.74, "energy_above_hull_meV_per_atom": 1, "band_gap_eV": 1.59, "gap_is_direct": false, "least_direct_gap_eV": 2.15, "density_g_per_cm3": 6.77, "volume_Å3_per_atom": 25.19, "magnetic_order_without_4f_moments": "none", "formation_energy_with_spin_orbit_eV_per_atom": -1.706, "band_gap_with_spin_orbit_eV": 1.48, "least_direct_gap_with_spin_orbit_eV": 1.93, "dimensions_of_bonding": 3, "is_polar": false, "nearest_neighbours_Å": {"Tm–S": 2.7, "Y–S": 2.74, "Tl–S": 3.19}, "neighbours": {"Tl1": "6 S (2 at 3.19 and 4 at 3.21 Å) [TlS₆ octahedron, angles 76 to 104°]", "Tl2": "6 S (2 at 3.19 and 4 at 3.21 Å) [TlS₆ octahedron, angles 76 to 105°]", "Tm": "6 S (2 at 2.70 and 4 at 2.71 Å) [TmS₆ octahedron, angles 86 to 93°]", "Y": "6 S at 2.74 Å [YS₆ octahedron, angles 86 to 94°]", "S1": "2 Tm at 2.70 Å, 1 Y at 2.74 Å and 3 Tl (1 at 3.19 and 2 at 3.21 Å)", "S2": "2 Tm at 2.71 Å, 1 Y at 2.74 Å and 3 Tl (1 at 3.19 and 2 at 3.21 Å)"}, "shortest_distances_of_other_pairs_Å": {"Tl–Tl": 3.93, "Tm–Tm": 3.95, "Tm–Y": 3.95}, "lowest_mixture_of_other_formulas": [{"formula": "TlTmS2", "space_group": "R-3m", "share_of_atoms": 0.667, "formation_energy_eV_per_atom": -1.743, "structure_is_from": "the Materials Project"}, {"formula": "TlYS2", "space_group": "R-3m", "share_of_atoms": 0.333, "formation_energy_eV_per_atom": -1.736, "structure_is_from": "the Materials Project"}], "energy_above_that_mixture_meV_per_atom": 1}, "notes_on_the_results": {"notes": ["Through its 6 S, each Tl shares edges with 6 Tl, 4 Tm and 2 Y, and corners with 4 Tm and 2 Y. Through its 6 S, Tm shares edges with 6 Tl, 3 Tm and 3 Y, and corners with 6 Tl. Through its 6 S, Y shares edges with 6 Tl and 6 Tm, and corners with 6 Tl.", "The formation energy is relative to hcp Tl, hcp Tm (taken without spin, though weak 5d moments would lower that metal by about 25 meV per atom in r²SCAN with 4f frozen), hcp Y (ferromagnetic in r²SCAN+rVV10, unlike the real metal; the moments lower that metal by about 40 meV per Y atom) and orthorhombic S₈.", "No moments survive from a start with parallel spins.", "The band gap is indirect, from the zone-boundary point k = (0, 0, 0.5) to the zone-boundary point k = (0, 1, 0). The least direct gap lies at the zone-boundary point k = (0, 0, 0.5). Here k is in the reciprocal axes of the conventional cell.", "In VASP's r²SCAN, the gap with spin–orbit coupling is 1.53 eV, against 1.65 eV without it. Its band edges weren't searched for again with spin–orbit coupling, so its gap with that may be too wide."], "on_the_method": {"known_error": "On compounds with a large volume per atom in our tests, it missed measured formation enthalpies by 0.06 eV per atom and volumes by 1.7% on average. Its competing phases and elements may have used any of our builds. Put on one zero, their energies agreed within 0.13 meV per atom in nine of ten, but about one magnetic run in fifty ended in another state."}}, "run_times": {"relaxation_and_ground_state": ["The learned potential PET-OMat, first guess at the structure, which DFT may not use (12 atoms): 5 s on 4 vCPUs (AMD EPYC).", "Our DFT code, r²SCAN+rVV10 single point (12 atoms, 40 k-points, spin-polarised): 36 s on 4 vCPUs (Intel Xeon).", "Our DFT code, r²SCAN+rVV10 relaxation, 2 runs (12 atoms): 13 s (40 k-points, 5 steps) and 14 s (160 k-points, 3 steps) on 16 vCPUs (Intel Xeon).", "Our DFT code, r²SCAN+rVV10 single point with band energies, 2 runs (12 atoms, 32 k-points): 5 s (bands at 45 k-points) and 12 s (bands at 76 k-points) on 16 vCPUs."]}}